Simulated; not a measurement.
{"formula": "PbC2O4", "space_group": "P-1", "property": "refractive index and optical absorption", "method": {"name": "r²SCAN+rVV10 by independent particles, moved to HSE06's gap, without excitons, local fields, phonons or spin–orbit coupling", "program": "dft", "known_error": "In our tests on 54 crystals with direct gaps over 1.2 eV, it missed the refractive index measured below the gap by 3% on average, while Abbe numbers were about a quarter too high, and absorption near the edge was often only half the measured."}, "notes": ["Local fields, which are strong in a molecule or a molecular ion, would lower the index most along its bonds, and can halve the birefringence, though they hardly changed a carbonate's. If p, d or f levels of Pb form a band edge, spin–orbit coupling mixes them, which can brighten a weak or forbidden transition, though not one that parity forbids, and can shrink the spread between polarisations.", "Coordinates of k are in the reciprocal axes of the conventional cell.", "The remaining notes are on the crystal's structure and ground state.", "The gap in r²SCAN+rVV10 is typically 20 to 30% too narrow, by our tests."], "caution": "Some of these results are doubtful; see the notes after them.", "values": {"refractive_index_at_long_wavelengths": 1.89, "electronic_permittivity": 3.58, "refractive_index_at_589_nm": 1.93, "refractive_index_at_589_nm_by_polarisation": {"at 32° from c": 1.82, "at 19° from a": 1.94, "at 12° from b": 2.03}, "birefringence_at_long_wavelengths": 0.197, "birefringence_at_589_nm": 0.212, "abbe_number": 31, "onset_of_direct_absorption_at_1_per_μm_eV": 4.2, "onset_above_band_gap_eV": 0.04, "onset_of_direct_absorption_at_10_per_μm_eV": 5.78, "direct_absorption_at_589_nm_per_μm": 0, "efficiency_of_an_ideal_solar_cell_0.5_μm_thick_by_direct_absorption_percent": 0.0}, "structure": {"cell": {"a": 5.426, "b": 5.559, "c": 6.874, "alpha": 70.61, "beta": 88.91, "gamma": 67.35}, "sites": [["Pb", "2i", 0.2301, 0.0882, 0.2426], ["C", "2i", 0.148, 0.4511, 0.5476], ["C", "2i", 0.375, 0.6238, 0.0041], ["O", "2i", 0.1975, 0.5886, 0.6403], ["O", "2i", 0.1831, 0.575, 0.0881], ["O", "2i", 0.3188, 0.2361, 0.5219], ["O", "2i", 0.3746, 0.8621, 0.925]], "relaxed_in": "r²SCAN+rVV10", "starting_structure": "a calculated one from the Materials Project"}, "ground_state": {"method": "r²SCAN+rVV10", "program": "dft", "energy_above_hull_meV_per_atom": 70, "magnetic_order": "none"}, "notes_on_the_results": {"notes": ["Every transition is moved up by 1.03 eV, which makes the least direct gap 4.18 eV, as in HSE06. The band gap in HSE06 is 4.15 eV, and without phonons nothing is absorbed between the two.", "The transition across r²SCAN+rVV10's least direct gap, at a point near k = (0.33, 0.48, 0.02), is weak: its Kane energy 2|p|²/m is 0.31 eV, as a mean over polarisations. The first transition at that point whose mean Kane energy is 1 eV or more lies 2.33 eV higher.", "Some polarisation reaches 1 per μm at 4.18 eV, and at 4.60 eV all of them do, a spread of 0.41 eV. The first polarisation lies at 31° from c and the last at 37° from a, 82° apart.", "Up to 11 eV, the mean ε₂, smoothed, has peaks of 4.4 at 6.8 eV, 5.4 at 8.1 eV and 2.6 at 10.4 eV.", "Spin–orbit coupling, which is left out, narrows the least direct gap by 0.07 eV, and may move the onsets by as much.", "The onsets share the error of HSE06's gap. In our tests on crystals other than halides to which it gave 4 to 6 eV, HSE06 missed 14 measured band gaps by 0.4 eV on average, nearly always too narrow, and 28 edges of absorption by as much, either way."]}, "run_times": {"this_property": ["HSE06 single point with band energies (14 atoms, 36 k-points, bands at 8 k-points): 11 s on 16 vCPUs (AMD EPYC).", "r²SCAN+rVV10 single point with independent-particle optics, 2 runs (14 atoms, 100 k-points): 12 s (1 k-point for the optics, 22 empty bands) and 73 s (41 empty bands) on 16 vCPUs (AMD EPYC).", "Together these used 26 vCPU-minutes."]}}